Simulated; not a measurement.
{"formula": "VMnFeCo", "space_group": "F-43m", "property": "optical response and colour of a metal", "method": {"name": "r²SCAN", "program": "dft", "known_error": "In our tests on 21 metals, its reflectance near 633 nm missed the measured one by 4 percentage points in the median, but by 19 to 28 in copper, TiN and AuAl₂, and in an earlier test by 38 in VN."}, "notes": ["The spectrum is that of independent particles, without local fields or spin–orbit coupling. The free electrons' damping isn't calculated, but taken as 0.1 eV. The transitions between bands are smeared by 0.1 eV, and their lifetimes, which would smooth peaks and dips, are left out.", "A reflectance is a flat surface's at normal incidence, and the colour is that of its mirror reflection in daylight. They and ε are means over polarisations. The film is free-standing and has that mean ε, and the sunlight is AM1.5G. The sphere is far smaller than the wavelength, and a value for a range is a mean over photon energy. The dip is the lowest clear local minimum from 390 to 750 nm, and its place is only rough.", "These are the figures of the magnetic order that is given, and can change much with that order. The plasma energy and colour can be far off if the moments are false.", "The lowest plasmon is taken as the first energy at which ε₁ rises through zero with an ε₂ under 2, or under 5 if that zero is sharp. The strongest peak of energy loss can lie far higher. Over 8 eV ε₁ often grazes zero, so the plasmon can be many eV wide, and another zero could have counted. Its energy hasn't been tested against measurement.", "The remaining notes are on the crystal's structure and ground state.", "r²SCAN puts the magnetic metals Cr, Fe and Co too low in energy beside many of their compounds, so one that has been made can seem unstable, most of all where that element is among its competing phases.", "r²SCAN can give a metal moments that are too large, or that the real one lacks, and can choose the wrong order."], "structure": {"cell": {"a": 5.822}, "sites": [["V", "4a", 0, 0, 0], ["Mn", "4c", 0.25, 0.25, 0.25], ["Fe", "4d", 0.75, 0.75, 0.75], ["Co", "4b", 0.5, 0.5, 0.5]], "relaxed_in": "r²SCAN", "starting_structure": "a calculated one from the Alexandria database"}, "values": {"unscreened_plasma_energy_of_free_electrons_eV": 3.88, "lowest_plasmon_eV": 15.31, "interband_onset_eV": null, "reflectance_percent": {"450 nm": 56, "550 nm": 57, "633 nm": 56, "650 nm": 55}, "permittivity_at_633_nm": {"ε1": 10, "ε2": 29}, "dip_in_reflectance": {"wavelength_nm": 400, "reflectance_percent": 51}, "interband_ε2": {"0.5 eV": 43, "0.75 eV": 21, "1 eV": 17, "1.25 eV": 24, "1.5 eV": 34, "2 eV": 29, "3 eV": 18, "5 eV": 6.7}, "colour_CIELAB": {"L*": 80, "a*": -1, "b*": 1, "C*": 2}, "sunlight_absorbed_by_an_opaque_piece_percent": 43, "daylight_through_a_10_nm_film_percent": 15, "absorption_of_a_small_sphere_in_water_um2_per_um3": {"400 to 700 nm": 10, "700 to 1350 nm": 3.9}, "mean_interband_ε2_from_800_to_2500_nm": 25}, "ground_state": {"method": "r²SCAN", "program": "dft", "energy_above_hull_meV_per_atom": 19, "magnetic_order": "ferrimagnetic"}, "notes_on_the_results": {"notes": ["The mean ε₁ first rises through zero at 0.87 eV, but with an ε₂ of 21 that is too damped to count as a plasmon. The lowest zero that is sharp, or has little loss, is the plasmon at 15.31 eV.", "Up to 8 eV, the mean ε₂ of the transitions between bands has local peaks of 35 at 1.4 eV, 26 at 3.6 eV and 4.3 at 7.7 eV. It is already over 1 at 0.3 eV, the lowest energy that is looked at, so no onset is given. A clear window, in which it stays under 1 just above the plasmon, is looked for only where the plasmon lies under 5 eV.", "The absorption of a small sphere of it in water has no strong, clear peak between 0.5 and 5 eV, but rises to 68 μm² per μm³ by 5 eV. The sphere's plasmon needs ε₁ near −3.5 and a small ε₂."]}, "run_times": {"this_property": ["r²SCAN single point with independent-particle optics (4 atoms, 16×16×16 k-mesh, 72 bands, k·p interpolation between the k-points, spin-polarised): 2.3 min on 4 vCPUs (Intel Xeon)."]}}